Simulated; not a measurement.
{"formula": "Nb2RuPt6", "space_group": "C2/m", "property": "Mössbauer parameters", "of": {"nucleus": "99Ru"}, "method": {"name": "r²SCAN", "program": "dft", "known_error": "In our tests its isomer shifts missed 11 measured ones by 0.06 mm/s on average, of a range of 1.9."}, "notes": ["The parameters are for atoms at rest. Velocities are for the γ ray of 89.4 keV. The coupling is eQVzz, for the excited level's tabulated quadrupole moment Q of +231 mb (Stone, IAEA, INDC(NDS)-0833, 2021).", "The isomer shift is against Ru metal, from the density at the nucleus by a straight line that is fitted to the measured shifts of 11 sites. Four of those are complex ions, which we calculated in salts of our own choice. We haven't compared this nucleus's calculated couplings with measured ones.", "Spin–orbit coupling is left out, which can move the gradients at and beside Pt. In our tests it moved some heavy elements' by next to nothing, and Bi's in Bi₂Se₃ by over half."], "structure": {"cell": {"a": 12.036, "b": 3.893, "c": 6.278, "beta": 108.85}, "sites": [["Nb", "4i", 0.4422, 0, 0.6826], ["Ru", "2a", 0, 0, 0], ["Pt", "4i", 0.103, 0, 0.6669], ["Pt", "4i", 0.2182, 0, 0.3374], ["Pt", "4i", 0.3358, 0, 0.9934]], "relaxed_in": "r²SCAN", "starting_structure": "a calculated one from the Alexandria database"}, "values": {"sites": {"Ru": {"isomer_shift_mm_per_s": -0.23, "quadrupole_coupling_mm_per_s": -0.38, "Vzz_1e21_V_per_m2": -4.95, "asymmetry": 0.36, "Vzz_axis": "at 77° to its shortest bond (to Nb)"}}}, "ground_state": {"method": "r²SCAN", "program": "dft", "energy_above_hull_meV_per_atom": 71, "magnetic_order": "none"}, "notes_on_the_results": {"notes": ["By Löwdin's projections, Ru's d orbitals hold 7.35 electrons, and dxy + dx²−y² − (dxz + dyz)/2 − dz² is −0.02, with z along the axis of Vzz. These counts move charge from anions to cations, so they compare only between sites with like neighbours, and to about 0.03 electron. A positive imbalance makes Vzz more positive, but uneven p orbitals, which aren't counted, often outweigh it."]}, "run_times": {"this_property": ["r²SCAN single point with electric field gradients, 2 runs (9 atoms): 16 s (1,470 k-points) and 34 s (3,087 k-points) on 16 vCPUs (AMD EPYC).", "r²SCAN single point (9 atoms, 640 k-points): 21 s on 16 vCPUs (Intel Xeon).", "Together these used 19 vCPU-minutes."]}}